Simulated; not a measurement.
{"formula": "Rb4AgAuBi2", "space_group": "C2/m", "property": "relaxed structure and formation energy", "method": {"name": "r²SCAN+rVV10", "program": "our DFT code"}, "notes": ["A learned potential took the relaxation's first steps, and DFT finished it. No distortion of lower symmetry was looked for, except any that an order of spins or orbitals brings, so the crystal may be unstable against one.", "The values with spin–orbit coupling rest on a further run, with no atom moved. All the others leave it out. In our tests on six compounds, our DFT code and VASP differed by 0.01 eV per atom on average in the coupling's effect on the formation energy.", "The hull is built from a list of measured and predicted phases of these elements, in the same method. Most of those were relaxed by a learned potential and then loosely by DFT, which in a few left the potential's cell as it was.", "In our tests the cohesive energies of 22 transition metals missed by 0.4 eV per atom on average, and a compound carries its elements' errors in proportion.", "Without spin–orbit coupling, which lowers free atoms of Tl, Pb, Bi and Po, the cohesive energy is too high.", "The formation energy is relative to bcc Rb, fcc Ag, fcc Au and rhombohedral Bi.", "Our list of phases has no other structure of this formula, so none was compared.", "The gap in r²SCAN+rVV10 is typically 20 to 30% too narrow, by our tests.", "With spin–orbit coupling a gap in r²SCAN+rVV10 is usually too narrow, so it needn't be nearer the real one than the gap without."], "values": {"formation_energy_eV_per_atom": -0.436, "energy_above_hull_meV_per_atom": 0, "cohesive_energy_eV_per_atom": 2.36, "band_gap_eV": 1.24, "gap_is_direct": false, "least_direct_gap_eV": 1.26, "density_g_per_cm3": 5.8, "volume_Å3_per_atom": 38.08, "magnetic_order": "none", "formation_energy_with_spin_orbit_eV_per_atom": -0.42, "band_gap_with_spin_orbit_eV": 0.96, "least_direct_gap_with_spin_orbit_eV": 1.23, "dimensions_of_bonding": 3, "is_polar": false, "nearest_neighbours_Å": {"Au–Bi": 2.75, "Ag–Bi": 2.76, "Rb–Au": 3.71}, "neighbours": {"Rb": "2 Au at 3.71 and 4.23 Å, 2 Ag at 3.72 and 4.27 Å, 7 Rb at 3.74 to 4.49 Å and 4 Bi at 3.75 to 3.89 Å", "Ag": "2 Bi at 2.76 Å (180° apart), 2 Au at 3.35 Å and 8 Rb (4 at 3.72 and 4 at 4.27 Å)", "Au": "2 Bi at 2.75 Å (180° apart), 2 Ag at 3.35 Å and 8 Rb (4 at 3.71 and 4 at 4.23 Å)", "Bi": "1 Au at 2.75 Å, 1 Ag at 2.76 Å (Au–Bi–Ag 75°) and 8 Rb at 3.75 to 3.89 Å"}, "lowest_mixture_of_other_formulas": [{"formula": "Rb2AgBi", "space_group": "Cmcm", "share_of_atoms": 0.5, "formation_energy_eV_per_atom": -0.386, "structure_is_by_analogy": true}, {"formula": "Rb2AuBi", "space_group": "Cmcm", "share_of_atoms": 0.5, "formation_energy_eV_per_atom": -0.485, "structure_is_by_analogy": true}], "energy_above_that_mixture_meV_per_atom": 0}, "structure": {"cell": {"a": 8.236, "b": 11.052, "c": 6.693, "beta": 90.45}, "sites": [["Rb", "8j", 0.1674, 0.3308, 0.7452], ["Ag", "2a", 0, 0, 0], ["Au", "2c", 0, 0, 0.5], ["Bi", "4i", 0.2659, 0, 0.7514]], "relaxed_in": "r²SCAN+rVV10", "before_relaxation": {"source": "a calculated one from the Open Quantum Materials Database", "space_group": "C2/m", "cell": {"a": 8.102, "b": 11.307, "c": 7.052, "beta": 90.16}, "sites": [["Rb", "8j", 0.1808, 0.3311, 0.7469], ["Ag", "2a", 0, 0, 0], ["Au", "2c", 0, 0, 0.5], ["Bi", "4i", 0.2666, 0, 0.7494]]}}, "notes_on_the_results": {"notes": ["No moments survive from a start with parallel spins.", "The band gap is indirect, from the zone-boundary point k = (0, 1, 0) to Γ. The least direct gap lies at Γ. Here k is in the reciprocal axes of the conventional cell."], "on_the_method": {"known_error": "On compounds with a large volume per atom in our tests, it missed measured formation enthalpies by 0.06 eV per atom and volumes by 1.7% on average. Its competing phases and elements may have used any of our builds. Put on one zero, their energies agreed within 0.13 meV per atom in nine of ten, but about one magnetic run in fifty ended in another state."}}, "run_times": {"relaxation_and_ground_state": ["The learned potential PET-MAD, first guess at the structure, which DFT may not use (8 atoms): 9 s on 4 vCPUs (Intel Xeon).", "Our DFT code, r²SCAN+rVV10 single point, 2 runs (8 atoms): 11 s (3×3×3 k-mesh) and 23 s (36 k-points, spin-polarised) on 4 vCPUs (Intel Xeon).", "Our DFT code, r²SCAN+rVV10 relaxation, 2 runs (8 atoms): 14 s (36 k-points, 7 steps) and 24 s (144 k-points, 4 steps) on 16 vCPUs (Intel Xeon).", "Our DFT code, r²SCAN+rVV10 single point with band energies (8 atoms, 36 k-points, bands at 75 k-points): 7 s on 16 vCPUs (Intel Xeon).", "Our DFT code, r²SCAN+rVV10 single point with band energies (8 atoms, 36 k-points, bands at 20 k-points): 16 s on 4 vCPUs (Intel Xeon).", "Our DFT code, r²SCAN+rVV10+SOC single point with band energies, 2 runs (8 atoms, 3×3×3 k-mesh): 13 s (bands at 10 k-points) and 21 s (with a search for the band edges over many further k-points) on 16 vCPUs (Intel Xeon).", "Together these used 25 vCPU-minutes."]}}